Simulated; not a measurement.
{"formula": "HfNb2Si", "space_group": "Cmcm", "property": "plasma frequency and Fermi velocity", "method": {"name": "r²SCAN", "program": "The DFT code and BoltzTraP2 26.3.1", "known_error": "In our tests on 28 metals, its plasma frequencies missed the measured ones by 13% in the median and were mostly too high, most of all in the magnets Fe and FeSn, at 1.7 and 2.6 times the measured."}, "notes": ["BoltzTraP2 interpolated the bands from 4552 irreducible k-points. The sums over the Fermi surface are at 300 K, without spin–orbit coupling. The plasma frequency is Drude's, unscreened. All electrons are taken to have one mean free path λ, which isn't calculated. Correlations that make electrons heavier are left out."], "values": {"plasma_frequency_eV": 3.12, "rms_fermi_velocity_1e5_m_per_s": 2.96, "resistivity_times_mean_free_path_1e-16_ohm_m2": 17.0, "lowest_plasma_frequency_eV": 2.63, "highest_plasma_frequency_eV": 3.44, "resistivity_times_mean_free_path_along_best_axis_1e-16_ohm_m2": 14.7, "resistivity_times_mean_free_path_along_worst_axis_1e-16_ohm_m2": 23.5}, "structure": {"cell": {"a": 3.561, "b": 9.973, "c": 8.143}, "sites": [["Hf", "4c", 0, 0.0473, 0.25], ["Nb", "8f", 0, 0.3559, 0.0491], ["Si", "4c", 0, 0.7599, 0.25]], "relaxed_in": "r²SCAN", "starting_structure": "a calculated one from the Alexandria database"}, "ground_state": {"method": "r²SCAN", "program": "dft", "energy_above_hull_meV_per_atom": 76, "magnetic_order": "none"}, "notes_on_the_results": {"notes": ["The plasma frequency is 3.44 eV along c, 3.23 along a and 2.63 along b, with a root mean square of 3.12. On their own k-mesh, these sums have 0.77 states per eV and atom at the Fermi level.", "The resistivity times λ is 14.7 × 10⁻¹⁶ Ω m² along a, 15.3 along c and 23.5 along b, with a harmonic mean of 17.0."]}, "run_times": {"this_property": ["r²SCAN single point with band energies (8 atoms, 288 k-points, bands at 120 k-points): 23 s on 4 vCPUs (AMD EPYC).", "r²SCAN single point with band energies, 10 runs (8 atoms, 288 k-points): from 7 s (bands at 248 k-points) to 27 s (bands at 1,517 k-points) on 16 vCPUs (AMD EPYC), summing to 2.9 min.", "BoltzTraP2, band interpolation and Boltzmann transport, 4 runs (8 atoms, 7 bands): from 4 s (120 irreducible k-points) to 13 s (1,680 irreducible k-points) on 4 vCPUs (AMD EPYC), summing to 25 s.", "BoltzTraP2, band interpolation and Boltzmann transport (8 atoms, 7 bands, 4,552 irreducible k-points): 66 s on 32 vCPUs (AMD EPYC).", "Together these used 85 vCPU-minutes."]}}